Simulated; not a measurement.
{"formula": "RhIr4Al5", "space_group": "P4/mmm", "property": "Mössbauer parameters", "of": {"nucleus": "193Ir"}, "method": {"name": "r²SCAN", "program": "dft", "known_error": "These runs use's own PAW data, which differ from the ground state's."}, "notes": ["Spin–orbit coupling is left out, which can move the gradients at and beside Ir. In our tests it moved some heavy elements' by next to nothing, and Bi's in Bi₂Se₃ by over half."], "values": {"sites": {"Ir1": {"isomer_shift_mm_per_s": -0.52, "quadrupole_splitting_mm_per_s": -0.16, "Vzz_1e21_V_per_m2": -1.05, "asymmetry": 0, "Vzz_axis": "along c"}, "Ir2": {"isomer_shift_mm_per_s": -0.5, "quadrupole_splitting_mm_per_s": 0.07, "Vzz_1e21_V_per_m2": 0.48, "asymmetry": 0, "Vzz_axis": "along c"}}, "mean_isomer_shift_mm_per_s": -0.51}, "structure": {"cell": {"a": 2.988, "c": 14.959}, "sites": [["Rh", "1a", 0, 0, 0], ["Ir", "2g", 0, 0, 0.1993], ["Ir", "2g", 0, 0, 0.3998], ["Al", "1d", 0.5, 0.5, 0.5], ["Al", "2h", 0.5, 0.5, 0.098], ["Al", "2h", 0.5, 0.5, 0.2991]], "relaxed_in": "r²SCAN", "starting_structure": "a calculated one from the Open Quantum Materials Database"}, "ground_state": {"method": "r²SCAN", "program": "dft", "energy_above_hull_meV_per_atom": 0, "magnetic_order": "none"}, "notes_on_the_results": {"notes": ["The parameters are for atoms at rest. Velocities are for the γ ray of 73 keV. The splitting has the sign of eQVzz, for the ground level's tabulated quadrupole moment Q of +751 mb (Stone, IAEA, INDC(NDS)-0833, 2021). A site's number counts its element's sites in the structure's order.", "By Löwdin's projections in the DFT code, Ir1's d orbitals hold 8.19 electrons, and dxy + dx²−y² − (dxz + dyz)/2 − dz² is −0.02, with z along the axis of Vzz; Ir2's d orbitals hold 8.20 electrons, and dxy + dx²−y² − (dxz + dyz)/2 − dz² is 0.00, with z along the axis of Vzz. These counts move charge from anions to cations, so they compare only between sites with like neighbours, and to about 0.03 electron. A positive imbalance makes Vzz more positive, but uneven p orbitals, which aren't counted, often outweigh it.", "The isomer shift is against Ir metal, from the density at the nucleus by a straight line that is fitted to the measured shifts of 7 sites. So few sites make the known error itself unsure, and five of them are complex ions, which we calculated in salts of our own choice."]}, "run_times": {"this_property": ["r²SCAN single point with electric field gradients (10 atoms, 2,888 k-points): 40 s on 4 vCPUs (AMD EPYC).", "r²SCAN single point with electric field gradients on a coarser k-mesh as a check (10 atoms, 1,350 k-points): 21 s on 4 vCPUs (Intel Xeon).", "r²SCAN single point (10 atoms, 676 k-points): 15 s on 4 vCPUs (AMD EPYC).", "Together these used 5.1 vCPU-minutes."]}}